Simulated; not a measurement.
{"formula": "Fe7Pt", "space_group": "Im-3m", "property": "optical response and colour of a metal", "method": {"name": "r²SCAN", "program": "dft", "known_error": "In our tests on 21 metals, its reflectance near 633 nm missed the measured one by 4 percentage points in the median, but by 19 to 28 in copper, TiN and AuAl₂, and in an earlier test by 38 in VN."}, "notes": ["The spectrum is that of independent particles, without local fields or spin–orbit coupling. The free electrons' damping isn't calculated, but taken as 0.1 eV. The transitions between bands are smeared by 0.1 eV, and their lifetimes, which would smooth peaks and dips, are left out.", "A reflectance is a flat surface's at normal incidence, and the colour is that of its mirror reflection in daylight. They and ε are means over polarisations. The film is free-standing and has that mean ε, and the sunlight is AM1.5G. The sphere is far smaller than the wavelength, and a value for a range is a mean over photon energy.", "These are the figures of the magnetic order that is given, and can change much with that order. The plasma energy and colour can be far off if the moments are false.", "The lowest plasmon is taken as the first energy at which ε₁ rises through zero with an ε₂ under 2, or under 5 if that zero is sharp. The strongest peak of energy loss can lie far higher. Over 8 eV ε₁ often grazes zero, so the plasmon can be many eV wide, and another zero could have counted. Its energy hasn't been tested against measurement.", "The remaining notes are on the crystal's structure and ground state.", "r²SCAN puts the magnetic metals Cr, Fe and Co too low in energy beside many of their compounds, so one that has been made can seem unstable, most of all where that element is among its competing phases.", "r²SCAN can give a metal moments that are too large, or that the real one lacks, and can choose the wrong order."], "structure": {"cell": {"a": 5.827}, "sites": [["Fe", "6b", 0, 0.5, 0.5], ["Fe", "8c", 0.25, 0.25, 0.25], ["Pt", "2a", 0, 0, 0]], "relaxed_in": "r²SCAN", "starting_structure": "a calculated one, made by putting other elements into a structure from the Materials Project or the Crystallography Open Database and relaxing it with the learned potential PET-OMat"}, "values": {"unscreened_plasma_energy_of_free_electrons_eV": 5.65, "lowest_plasmon_eV": 13.65, "interband_onset_eV": null, "reflectance_percent": {"450 nm": 51, "550 nm": 56, "633 nm": 57, "650 nm": 58}, "permittivity_at_633_nm": {"ε1": -3.0, "ε2": 20}, "interband_ε2": {"0.5 eV": 67, "0.75 eV": 38, "1 eV": 25, "1.25 eV": 27, "1.5 eV": 22, "2 eV": 20, "3 eV": 14, "5 eV": 4.6}, "plasmonic_quality_−ε1/ε2_at_633_nm": 0.15, "colour_CIELAB": {"L*": 80, "a*": -1, "b*": 4, "C*": 4}, "sunlight_absorbed_by_an_opaque_piece_percent": 37, "daylight_through_a_10_nm_film_percent": 23, "absorption_of_a_small_sphere_in_water_um2_per_um3": {"400 to 700 nm": 15, "700 to 1350 nm": 5.4}, "mean_interband_ε2_from_800_to_2500_nm": 32}, "ground_state": {"method": "r²SCAN", "program": "dft", "energy_above_hull_meV_per_atom": 9, "magnetic_order": "ferromagnetic"}, "notes_on_the_results": {"notes": ["The mean ε₁ first rises through zero at 3.17 eV, but with an ε₂ of 14 that is too damped to count as a plasmon. The lowest zero that is sharp, or has little loss, is the plasmon at 13.65 eV.", "Up to 8 eV, the mean ε₂ of the transitions between bands has a local peak of 20 at 3.5 eV. It is already over 1 at 0.3 eV, the lowest energy that is looked at, so no onset is given. A clear window, in which it stays under 1 just above the plasmon, is looked for only where the plasmon lies under 5 eV.", "Between 0.5 and 5 eV, a small sphere of it in water absorbs with its most prominent peak at 3.12 eV, where its cross-section for each volume is 23 μm² per μm³ and ε is −0.59 + 14i. By 5 eV that cross-section has risen further, to 115. The sphere's plasmon needs ε₁ near −3.5 and a small ε₂.", "The remaining notes are on the crystal's structure and ground state.", "Another structure of this formula, one from our own calculations in space group Cmmm, lies 5 meV per atom below the crystal."]}, "run_times": {"this_property": ["r²SCAN single point with independent-particle optics (8 atoms, 10×10×10 k-mesh, 73 empty bands, spin-polarised): 15 min on 4 vCPUs (AMD EPYC)."]}}